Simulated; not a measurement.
{"formula": "Ba2InSbTe5", "space_group": "Pnma", "property": "band gap", "method": {"name": "HSE06, without phonons or spin–orbit coupling, but for the values that name the coupling", "program": "dft", "known_error": "In our tests on 150 semiconductors to which it gave 1 to 4 eV, HSE06 missed the measured gap by 0.3 eV on average, and was up to about 1 eV too narrow in ionic ones."}, "notes": ["HSE06's band edges were sought on its k-mesh, at points where the ground state's bands lie at or near their edges, and where its own levels pointed to a narrower gap. So a place that symmetry doesn't fix is usually taken from those bands, and is only rough.", "The change that spin–orbit coupling makes to the gap is from HSE06 made self-consistent with it.", "In our tests on 16 gaps under 4 eV, HSE06 with the coupling was 0.2 eV narrower than measured on average, and it can be 1 eV narrower in an ionic crystal.", "Coordinates of k are in the reciprocal axes of the conventional cell."], "values": {"band_gap_eV": 1.23, "gap_type": "indirect", "valence_top_at": "near k = (0, 0.26, 0)", "conduction_bottom_at": "Γ", "least_direct_gap_eV": 1.38, "least_direct_gap_at": "Γ", "band_gap_with_spin_orbit_eV": 1.17, "least_direct_gap_with_spin_orbit_eV": 1.24}, "structure": {"cell": {"a": 13.925, "b": 4.596, "c": 20.345}, "sites": [["Ba", "4c", 0.0509, 0.25, 0.1337], ["Ba", "4c", 0.4268, 0.25, 0.1251], ["In", "4c", 0.3228, 0.25, 0.8178], ["Sb", "4c", 0.2683, 0.25, 0.4655], ["Te", "4c", 0.092, 0.25, 0.9628], ["Te", "4c", 0.2595, 0.25, 0.6055], ["Te", "4c", 0.2904, 0.25, 0.2936], ["Te", "4c", 0.3965, 0.25, 0.9487], ["Te", "4c", 0.4992, 0.25, 0.7554]], "relaxed_in": "r²SCAN+rVV10", "starting_structure": "a measured one from the Crystallography Open Database"}, "ground_state": {"method": "r²SCAN+rVV10", "program": "dft", "energy_above_hull_meV_per_atom": 0, "band_gap_eV": 0.94, "band_gap_with_spin_orbit_eV": 0.9, "magnetic_order": "none"}, "run_times": {"this_property": ["HSE06 single point with band energies, 2 runs (36 atoms, 4 k-points): 49 s (bands at 1 k-point) and 2.4 min (bands at 7 k-points) on 32 vCPUs.", "HSE06+SOC single point with band energies (36 atoms, 4 k-points, bands at 1 k-point): 8.2 min on 16 vCPUs (AMD EPYC).", "Together these used 3.9 vCPU-hours."]}}